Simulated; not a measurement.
{"formula": "LaOBr", "space_group": "P4/nmm", "property": "relaxed structure and ground state", "method": {"name": "rev-vdW-DF2", "program": "VASP 6.6.1", "in_general": "The crystal is relaxed with density functional theory in VASP, a plane-wave PAW code, using rev-vdW-DF2, a nonlocal van der Waals functional, with spin. DFT starts from a learned potential's guess (PET-MAD or PET-OMat) where that lies near the starting structure, and from the starting structure too where the guess goes far. A few collinear magnetic orders are tried wherever a moment survives, and the relaxation keeps the starting symmetry unless such an order lowers it. All this is at 0 K, for perfectly ordered crystals, without zero-point energy, spin–orbit coupling or a Hubbard U. VASP gives the energies, forces and stresses, and our own optimiser moves the atoms and the cell, with the stress corrected for the finite cutoff."}, "values": {"volume_Å3_per_atom": 21.2, "density_g_per_cm3": 6.13, "formation_energy_eV_per_atom": -3.134, "band_gap_eV": 3.62, "least_direct_gap_eV": 3.62, "magnetic_order": "none"}, "structure": {"origin_choice": 2, "cell": {"a": 4.14, "c": 7.421}, "sites": [["La", "2c", 0.25, 0.25, 0.1616], ["O", "2a", 0.75, 0.25, 0], ["Br", "2c", 0.25, 0.25, 0.6367]], "relaxed_in": "rev-vdW-DF2", "starting_structure": "a measured one from the Crystallography Open Database", "before_relaxation": {"space_group": "P4/nmm", "origin_choice": 2, "cell": {"a": 4.159, "c": 7.392}, "sites": [["La", "2c", 0.25, 0.25, 0.1622], ["O", "2a", 0.75, 0.25, 0], ["Br", "2c", 0.25, 0.25, 0.6349]]}}, "measured": ["Measured at an unlisted temperature: a = 4.159 Å and c = 7.392 Å (Haeuseler and Jung, Materials Research Bulletin 21, 1291, 1986; COD 1530049). The relaxed volume is 0.5% smaller. In the measured cell, the relaxed fractional coordinates put every atom within 0.02 Å of its measured place."], "notes_on_the_results": {"notes": ["Relaxed LaOBr: space group P4/nmm, 6 atoms in the primitive cell, 21.20 Å³ per atom, 6.13 g/cm³", "Neighbours: La has 4 O at 2.39 Å and 5 Br (4 at 3.29 and 1 at 3.53 Å) [1 more Br at 3.90 Å]. O has 4 La at 2.39 Å. Br has 5 La (4 at 3.29 and 1 at 3.53 Å). The shortest La–La distance is 3.78 Å.", "Formation energy: −3.134 eV per atom, from double hcp La (space group P6_3/mmc), O₂ molecules and solid Br₂ (space group Cmce).", "Magnetism: no moments survive from a start with parallel spins.", "Band gap (rev-vdW-DF2): 3.62 eV, direct, at Γ."]}, "run_times": {"this_calculation": ["VASP, rev-vdW-DF2 single point, 2 runs (6 atoms): 35 s (75 k-points, spin-polarised, light settings) and 43 s (150 k-points) on 16 vCPUs (AMD EPYC).", "The learned potential PET-OMat, finite-difference Hessian to precondition DFT's relaxation (6 atoms): 8 s on 4 vCPUs (Intel Xeon).", "VASP, rev-vdW-DF2 relaxation (6 atoms, 75 k-points, 5 steps): 1.9 min on 16 vCPUs (AMD EPYC).", "VASP, rev-vdW-DF2 single point with band energies (6 atoms, 64 k-points, bands at 69 k-points): 63 s on 16 vCPUs (AMD EPYC).", "Together these used 68 vCPU-minutes."]}}